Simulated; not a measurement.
{"material": "amorphous SiO₂/largely crystalline HfO₂ with an oxide layer of V, at 10.9×10¹⁴ cations/cm²", "family": "thinner and thicker dipole layers between amorphous silica and largely crystalline hafnia", "design": {"dopant": "V", "codopant": null, "share": 50, "cations": 12}, "added_cations_1e14_per_cm2": {"V": 10.88}, "method": "Learned potentials made this structure. NEP89 quenched the two films, and PET-MAD relaxed them, and then, with every mass set to 25 u, melted the middle of the stack at 5000 K, held it at 3200 K for 4.5 ps, cooled it to 1400 K in 9 ps and then to 100 K, and relaxed it. r²SCAN at 500 eV (PAW, Γ point, dipole correction) then relaxed it for up to 12 steps, towards 0.12 eV/Å. Atoms tagged 0 stayed where the potentials put them, and those tagged 2 moved as one body. The undoped stacks' and crystalline oxides' values were calculated beforehand in the DFT code, with the same PAW files. A threshold shift is the vacuum step of a blank, which is the same stack with a layer of HfO₂, less this stack's. Each film's order is measured by the strongest Bragg peak of its outermost 12 cations, which is 1 in a perfect crystal. With only that many atoms, even a glass has a sizeable peak by chance. They are mostly atoms that are held during the melt, so either film can be less ordered nearer the layer. A cell counts only if a chain of bonds to oxygen joins the silica to the hafnia. By our own rule, a bond is within 1.25 times the sum of two covalent radii, or 3.1 Å for Ag, Cd, Hg, Tl, Pb, Bi and Po. This test wasn't applied to the blank's cells, or to those of the check against measurements. The blank's layer has as many cations as this one. What HSE06 adds to the blank is taken from a blank with eight.", "check_against_measurements": "At this dose the method failed its check. With La, Al and Y, mean shifts from the blank were 0.37 V off, where predicting no shift gives 0.29, though the three came out in the measured order. From the stack with no layer, which wasn't the check's zero, they were 0.20 V off. The measured values were interpolated or scaled from other doses, and the other elements and quantities are unchecked at this one. No measured shift was compared for V.", "limits": "There is no silicon channel, gate metal or fixed charge, and the layer was put at the interface by hand. The potentials have no explicit long-range electrostatics. PET-MAD's energies favour large dipoles more than r²SCAN's do, so it probably exaggerates differences between layers. The slab's free faces can set its gap. The melt's height is fixed by an assumed volume for each oxide, which the added thickness mostly repeats.", "zero_of_the_shifts": "The blank only adds HfO₂ to HfO₂, which should shift nothing, yet its vacuum step lies 0.41 ± 0.05 V from that of the stack with no layer, for an unknown cause. So the zero of these shifts is unsure by about that much, and those from the blank were mostly more negative than the measured ones.", "threshold_shift_of_all_cells_V": {"mean": -0.652, "standard_error": 0.079, "cells": 111, "mean_from_the_stack_with_no_layer": -0.259}, "r2SCAN": {"vacuum_step_hafnia_less_silica_eV": -0.67, "slab_gap_eV": 1.264, "highest_filled_state_shares": {"Si": 0.0, "O": 0.95, "Hf": 0.04, "V": 0.01}, "lowest_empty_state_shares": {"Si": 0.01, "O": 0.26, "Hf": 0.0, "V": 0.73}, "threshold_shift_V": -0.593, "largest_force_left_eV_per_angstrom": 0.144, "dopants": {"V": {"effective_coordination_number": 3.86, "oxygen_bond_angstrom": 1.713, "share_of_its_oxygens_on_Si": 0.17, "share_of_its_oxygens_on_Hf": 0.56}}, "strongest_Bragg_peak_of_the_outermost": {"Hf": 1.0, "Si": 0.55}, "fewest_bonds_to_cut_to_part_the_films": 7, "Si_O_Si_bridges": 44, "oxygens_on_one_Si": 8, "O_O_bonds": 0}, "structure_from_the_learned_potentials": {"cell_angstrom": [10.5, 10.5, 32.0], "elements": "Si Si O O Si O Si O Si Si O O O O O O Si O O Si O O Si O O O O O Si O O O O Si O O Si Si O O Si O Si Si O O Si Si O O O O O O Si O O O O O O O Si O O Si O Si Si O O Si O O O Hf Hf O Hf Hf O Hf Hf O O O O O O Hf O O O O O O O O O Hf Hf O O O Hf Hf O O O Hf O O O O Hf O Hf O O Hf Hf O Hf Hf Hf Hf O O O O O Hf O Hf O O O O O Hf O O O Hf O V O V O O O V V O O V V V O V O O O O O O O O O O O V O V V O O O O O O O O O O V", "tags": "101011110001111000100001101100000001100111100011101010011100011000010001112212221112122122111221222121121112122221211122121121211122221121211122111111111111111111111111111111111111111111", "positions_angstrom": [[0.68, 3.693, 11.972], [3.743, 7.962, 6.301], [6.351, 3.828, 17.634], [6.683, 7.696, 8.196], [9.367, 6.228, 11.951], [1.254, 7.846, 9.624], [5.633, 9.529, 12.207], [2.698, 5.614, 9.347], [7.82, 4.75, 7.354], [2.595, 2.684, 7.63], [5.491, 1.182, 6.467], [10.226, 1.106, 15.211], [5.18, 5.932, 12.901], [6.17, 0.309, 13.07], [5.669, 9.968, 10.657], [7.615, 5.301, 8.872], [2.109, 6.927, 8.61], [10.08, 1.79, 8.467], [6.051, 6.734, 10.577], [6.416, 6.373, 9.08], [4.412, 10.348, 8.429], [3.906, 3.559, 7.95], [4.159, 0.345, 6.893], [9.347, 2.829, 17.206], [6.558, 8.222, 12.521], [9.396, 4.462, 7.191], [8.054, 9.727, 14.479], [4.235, 1.609, 10.758], [6.806, 7.455, 6.584], [1.114, 6.364, 7.478], [6.284, 1.548, 8.964], [2.072, 2.208, 9.066], [2.573, 7.153, 5.449], [4.028, 4.717, 9.07], [5.128, 5.672, 8.418], [0.029, 3.2, 10.565], [10.134, 8.015, 9.689], [6.64, 1.864, 7.398], [7.368, 5.939, 6.328], [1.633, 3.915, 17.603], [9.695, 1.622, 13.76], [0.075, 5.184, 12.2], [0.168, 10.183, 11.616], [9.496, 8.738, 6.656], [3.752, 9.564, 6.001], [1.523, 3.654, 6.957], [3.86, 3.034, 11.529], [0.607, 1.983, 9.679], [4.463, 4.127, 10.49], [0.493, 5.216, 5.261], [7.82, 5.78, 12.221], [6.892, 3.44, 7.121], [0.073, 2.841, 13.218], [9.544, 8.254, 8.217], [1.056, 6.641, 5.886], [9.474, 6.739, 10.42], [9.78, 9.254, 10.66], [2.28, 3.441, 11.804], [3.296, 7.754, 7.865], [2.926, 1.389, 6.74], [8.011, 1.134, 7.001], [0.882, 0.736, 10.651], [4.675, 4.695, 13.856], [10.473, 7.84, 5.704], [5.292, 7.533, 5.968], [9.605, 1.288, 6.973], [10.063, 10.273, 6.591], [5.108, 0.668, 9.707], [0.107, 3.94, 6.253], [7.954, 8.522, 6.114], [10.096, 2.412, 5.864], [6.411, 6.614, 12.137], [0.931, 2.185, 23.062], [0.906, 5.794, 20.654], [1.926, 4.052, 24.922], [8.646, 0.551, 26.304], [2.25, 5.299, 16.234], [4.644, 7.557, 24.729], [3.399, 0.554, 26.314], [6.06, 2.303, 25.203], [7.081, 7.618, 21.321], [1.485, 7.579, 21.972], [5.304, 4.053, 22.017], [9.897, 4.056, 24.718], [2.477, 7.315, 16.12], [9.896, 0.554, 24.722], [4.695, 2.307, 26.68], [8.634, 9.77, 22.746], [4.645, 0.557, 24.726], [0.813, 5.804, 25.204], [9.839, 7.487, 21.711], [6.117, 9.207, 23.125], [10.322, 0.168, 20.51], [9.894, 7.555, 24.719], [1.925, 7.556, 24.924], [2.78, 1.026, 13.122], [9.943, 2.306, 26.678], [7.503, 9.304, 26.728], [7.503, 5.799, 26.733], [7.025, 7.635, 19.266], [6.06, 9.304, 25.206], [0.789, 9.294, 23.055], [3.461, 3.633, 22.328], [2.253, 2.304, 26.739], [8.308, 7.762, 22.918], [10.36, 0.501, 22.524], [10.004, 4.264, 19.33], [2.254, 9.304, 26.738], [1.213, 5.856, 23.14], [3.398, 7.554, 26.315], [7.175, 0.553, 24.912], [4.645, 4.061, 24.728], [1.925, 0.554, 24.925], [5.635, 5.854, 23.014], [0.812, 2.303, 25.207], [8.677, 1.708, 22.518], [8.334, 3.681, 22.961], [7.412, 4.186, 21.322], [9.944, 9.3, 26.678], [8.649, 7.55, 26.305], [9.365, 5.628, 20.986], [7.502, 2.301, 26.727], [7.05, 0.502, 22.574], [4.955, 7.687, 22.324], [0.812, 9.303, 25.207], [8.215, 4.044, 18.436], [7.175, 4.054, 24.913], [9.992, 3.941, 21.895], [6.31, 2.456, 23.083], [1.102, 8.502, 20.072], [7.172, 7.552, 24.92], [3.398, 4.053, 26.314], [9.944, 5.801, 26.675], [8.648, 4.051, 26.303], [3.236, 8.542, 22.334], [5.058, 4.928, 20.099], [4.695, 5.804, 26.69], [4.992, 7.679, 19.986], [2.252, 5.804, 26.734], [1.552, 4.023, 22.265], [6.613, 9.23, 17.883], [8.496, 5.766, 22.996], [4.697, 9.306, 26.684], [6.058, 5.801, 25.211], [5.257, 2.427, 20.55], [3.997, 6.199, 19.879], [3.941, 9.273, 17.401], [5.751, 5.135, 16.769], [9.814, 0.24, 17.903], [2.317, 9.853, 15.129], [0.402, 5.296, 15.249], [9.918, 6.118, 16.357], [2.678, 9.98, 13.383], [9.717, 0.42, 12.676], [4.135, 9.189, 12.77], [6.182, 1.468, 19.62], [8.623, 8.004, 14.415], [9.265, 1.249, 16.718], [6.188, 6.591, 17.604], [5.426, 10.156, 17.181], [1.18, 9.219, 17.642], [4.65, 3.331, 12.928], [8.076, 5.927, 19.372], [6.565, 0.134, 20.665], [8.966, 8.577, 19.251], [5.211, 1.062, 18.153], [8.074, 1.915, 13.993], [0.436, 6.223, 17.634], [9.548, 7.486, 13.005], [5.5, 0.042, 15.493], [7.449, 6.996, 14.717], [7.061, 0.57, 14.567], [1.315, 9.367, 12.443], [1.265, 4.559, 19.171], [2.404, 8.912, 16.601], [1.863, 3.437, 20.23], [7.635, 2.214, 19.255], [9.676, 7.83, 15.768], [3.326, 6.305, 21.43], [2.694, 5.922, 18.815], [4.127, 4.997, 16.994], [8.52, 5.247, 16.759], [5.814, 4.676, 15.034], [7.581, 0.944, 16.37], [3.214, 4.92, 14.517], [10.426, 9.44, 19.312]]}, "structure_after_r2SCAN": {"cell_angstrom": [10.5, 10.5, 32.0], "elements": "Si Si O O Si O Si O Si Si O O O O O O Si O O Si O O Si O O O O O Si O O O O Si O O Si Si O O Si O Si Si O O Si Si O O O O O O Si O O O O O O O Si O O Si O Si Si O O Si O O O Hf Hf O Hf Hf O Hf Hf O O O O O O Hf O O O O O O O O O Hf Hf O O O Hf Hf O O O Hf O O O O Hf O Hf O O Hf Hf O Hf Hf Hf Hf O O O O O Hf O Hf O O O O O Hf O O O Hf O V O V O O O V V O O V V V O V O O O O O O O O O O O V O V V O O O O O O O O O O V", "tags": "101011110001111000100001101100000001100111100011101010011100011000010001112212221112122122111221222121121112122221211122121121211122221121211122111111111111111111111111111111111111111111", "positions_angstrom": [[0.844, 3.437, 12.095], [3.743, 7.962, 6.301], [7.226, 3.179, 17.33], [6.683, 7.696, 8.196], [9.563, 6.027, 11.873], [1.284, 7.887, 9.594], [5.902, 9.441, 12.114], [2.702, 5.616, 9.355], [7.82, 4.75, 7.354], [2.595, 2.684, 7.63], [5.491, 1.182, 6.467], [10.699, 0.555, 15.139], [5.463, 5.801, 12.987], [6.663, 0.157, 12.909], [5.837, 9.895, 10.566], [7.615, 5.301, 8.872], [2.109, 6.927, 8.61], [10.08, 1.79, 8.467], [6.089, 6.65, 10.598], [6.416, 6.373, 9.08], [4.412, 10.348, 8.429], [3.906, 3.559, 7.95], [4.159, 0.345, 6.893], [9.97, 2.228, 17.15], [6.758, 8.108, 12.467], [9.396, 4.462, 7.191], [8.482, 9.371, 14.305], [4.319, 1.509, 10.786], [6.806, 7.455, 6.584], [1.114, 6.364, 7.478], [6.284, 1.548, 8.964], [2.072, 2.208, 9.066], [2.573, 7.153, 5.449], [4.028, 4.717, 9.07], [5.128, 5.672, 8.418], [0.119, 2.768, 10.805], [10.157, 7.936, 9.678], [6.64, 1.864, 7.398], [7.368, 5.939, 6.328], [2.218, 3.416, 17.666], [10.082, 1.37, 13.868], [0.198, 4.92, 12.143], [0.352, 9.996, 11.552], [9.496, 8.738, 6.656], [3.752, 9.564, 6.001], [1.523, 3.654, 6.957], [4.017, 2.956, 11.532], [0.655, 1.77, 9.669], [4.488, 4.082, 10.465], [0.493, 5.216, 5.261], [7.998, 5.67, 12.134], [6.892, 3.44, 7.121], [0.374, 2.705, 13.469], [9.544, 8.254, 8.217], [1.056, 6.641, 5.886], [9.664, 6.547, 10.339], [9.788, 9.047, 10.795], [2.443, 3.265, 11.885], [3.296, 7.754, 7.865], [2.926, 1.389, 6.74], [8.011, 1.134, 7.001], [0.995, 0.352, 10.35], [5.098, 4.486, 13.892], [10.473, 7.84, 5.704], [5.292, 7.533, 5.968], [9.605, 1.288, 6.973], [10.063, 10.273, 6.591], [5.17, 0.604, 9.699], [0.107, 3.94, 6.253], [7.954, 8.522, 6.114], [10.096, 2.412, 5.864], [6.598, 6.51, 12.118], [1.74, 1.564, 23.155], [1.679, 5.111, 20.73], [2.754, 3.44, 25.026], [9.474, -0.061, 26.407], [2.982, 4.957, 16.564], [5.473, 6.945, 24.832], [4.227, -0.059, 26.417], [6.888, 1.691, 25.307], [7.901, 7.016, 21.377], [2.262, 6.954, 22.076], [6.09, 3.438, 22.181], [10.725, 3.444, 24.821], [3.464, 6.95, 16.51], [10.724, -0.058, 24.825], [5.523, 1.695, 26.783], [9.473, 9.152, 22.882], [5.473, -0.055, 24.829], [1.641, 5.191, 25.307], [10.622, 6.834, 21.783], [6.949, 8.582, 23.204], [11.158, -0.456, 20.568], [10.722, 6.943, 24.822], [2.754, 6.943, 25.027], [2.887, 0.83, 13.434], [10.772, 1.694, 26.781], [8.332, 8.692, 26.831], [8.331, 5.187, 26.836], [7.792, 7.037, 19.338], [6.888, 8.691, 25.309], [1.612, 8.673, 23.137], [4.234, 3.009, 22.386], [3.081, 1.692, 26.842], [9.116, 7.146, 23.018], [11.177, -0.116, 22.611], [10.69, 3.66, 19.383], [3.082, 8.692, 26.842], [2.027, 5.239, 23.227], [4.226, 6.942, 26.419], [8.003, -0.059, 25.016], [5.473, 3.449, 24.832], [2.753, -0.058, 25.029], [6.412, 5.263, 23.104], [1.641, 1.691, 25.311], [9.504, 1.093, 22.592], [9.148, 3.056, 23.1], [8.187, 3.643, 21.516], [10.773, 8.688, 26.782], [9.477, 6.938, 26.408], [10.071, 4.982, 21.081], [8.33, 1.689, 26.83], [7.887, -0.113, 22.693], [5.764, 7.079, 22.409], [1.64, 8.691, 25.31], [8.964, 3.579, 18.317], [8.004, 3.442, 25.017], [10.771, 3.328, 21.986], [7.145, 1.839, 23.208], [1.864, 7.817, 20.159], [8.0, 6.939, 25.023], [4.226, 3.441, 26.418], [10.772, 5.189, 26.778], [9.476, 3.439, 26.406], [4.038, 7.901, 22.385], [5.826, 4.267, 20.212], [5.523, 5.192, 26.793], [5.778, 7.024, 20.069], [3.08, 5.192, 26.838], [2.325, 3.4, 22.336], [7.296, 8.637, 17.933], [9.307, 5.159, 23.13], [5.525, 8.694, 26.788], [6.886, 5.189, 25.314], [6.082, 1.771, 20.786], [4.778, 5.541, 19.945], [4.801, 9.172, 17.163], [6.414, 4.519, 16.718], [10.501, -0.322, 17.883], [2.772, 9.218, 15.101], [1.234, 5.082, 15.339], [10.688, 5.834, 16.404], [2.89, 9.756, 13.421], [10.03, 0.416, 12.571], [4.399, 9.211, 12.692], [7.079, 0.943, 19.803], [9.11, 7.698, 14.469], [9.851, 0.621, 16.731], [6.858, 5.894, 17.691], [6.47, 9.865, 17.18], [2.086, 8.881, 17.86], [4.92, 3.207, 12.862], [8.812, 5.337, 19.43], [7.562, -0.434, 20.739], [9.766, 7.992, 19.27], [6.131, 0.572, 18.318], [8.496, 1.644, 14.278], [1.184, 5.927, 17.718], [9.884, 7.206, 12.972], [6.061, -0.122, 15.397], [7.875, 6.764, 14.749], [7.46, 0.22, 14.454], [1.53, 9.237, 12.396], [1.954, 3.899, 19.306], [3.241, 8.589, 16.696], [2.553, 2.718, 20.298], [8.412, 1.846, 19.383], [10.217, 7.494, 15.79], [4.076, 5.664, 21.464], [3.463, 5.248, 18.855], [4.836, 4.182, 17.059], [9.356, 4.842, 16.735], [6.364, 4.356, 14.932], [8.137, 0.178, 16.497], [3.752, 4.683, 14.729], [11.266, 8.814, 19.379]]}, "notes_on_the_results": {"note": "This is one small cell. Its step scatters from cell to cell by 0.6 to 1.2 V, depending on the layer, so only the mean of many is a prediction. A state's shares are as the DFT code divides it among the atoms, and another division would give other shares. In 27 of the 111 cells in the mean, cutting 3 bonds or fewer would part the two films. The other 84 have a mean shift of −0.61 ± 0.08 V."}, "run_times": ["melt and quench of 2 cells with the learned potential PET-MAD, 64 runs (186 atoms): 2,496 to 8,073 s each on 4 vCPUs (AMD EPYC, Intel Xeon).", "r²SCAN relaxation, 127 runs (186 atoms): 136 to 1,476 s each on 16 vCPUs (AMD EPYC, Intel Xeon).", "HSE06 single point, 4 runs (186 atoms): 783 to 1,793 s each on 16 vCPUs (AMD EPYC, Intel Xeon)."]}